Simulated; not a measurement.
{"property": "capture of carriers at a defect's level", "host": "4H-SiC", "formula": "SiC", "space_group": "P6_3mc", "defect": "an interstitial H next to an interstitial O", "symbol": "H_i–O_i", "level": "(0/-1)", "method": "Every value is calculated by DFT, and not measured, in our plane-wave PAW DFT code. Each is under its method's name: the screened hybrid HSE06; DD-r²SCAN, which is r²SCAN with a share of 1/ε∞ = 0.151 of unscreened exact exchange; the middle-range hybrid HISS; or plain r²SCAN, whose gap is too narrow. The cell has 160 sites, on r²SCAN's lattice, with a shifted 2×2×2 k-mesh and smooth cutoffs centred on 510 eV (HSE06 and HISS) and 540 eV (DD-r²SCAN and r²SCAN). Each charge's start came from a search of many sites, shapes and spins in r²SCAN and HSE06, on an earlier build. HSE06 relaxed those starts. To find two states that a downhill path joins, one charge's structure is then given the other charge and relaxed. Each method relaxed both states at those spins, and followed each along the line through the minima, with closed shells kept unpolarised. Lower electronic states were searched for at both minima's structures, and not at the other points. The points take a looser SCF tolerance than the default, which moved a test's energy by under 0.2 meV. Where the carrier leaves its orbital on the defect, the difference of the two curves is extended as a straight line. Levels have Kumagai and Oba's correction (Phys. Rev. B 89, 195205), and count from that method's own band edges. The ions beyond the cell are added, as a second vibration that a point charge displaces, to the relaxation energies, Huang–Rhys factors, light, barriers and cross-sections. Cross-sections follow Alkauskas, Yan and Van de Walle (Phys. Rev. B 90, 075202), on each method's anharmonic curves. All take HSE06's electron–phonon coupling with the bands within 26 meV of the edge, uncorrected for the cell's charge, and a point charge's Sommerfeld factor at HSE06's harmonic mean mass. That analysis is by our own code. There is no spin–orbit coupling, dispersion term, vibrational entropy or narrowing of the gap by vibrations.", "lab_check": {"result": "This kind missed most of the marks that were set before it was compared with measurements. Only its levels passed. The figures are HSE06's, mostly for Si, Ge and GaN, and no gate oxide or silicon nitride was checked.", "levels": "Passed in HSE06 and DD-r²SCAN, and missed in the other two. 55 of 57 were found, and missed by 0.13 eV on average (10% of the gap), and by up to 0.67. DD-r²SCAN's missed by 0.13, HISS's by 0.18 and r²SCAN's by 0.28. Differences within a host missed by 0.14 eV, which is 90% of their mean size, though those over 0.2 eV had the right sign in 93% of pairs. The only three in oxides (Ga₂O₃ and ZnO) were all about 0.4 eV too shallow (34 to 71% of their depth). HSE06's gaps of GaN and AlN are 8% too narrow, and the other hybrids' 5 to 16% too wide. Oxides' gaps may be further off.", "relaxation_energies": "Missed. 20 were too large by 0.17 eV on average (53% of the measured mean), as an offset and not a factor, and the other hybrids' were larger still. In GaN about 0.07 eV of that comes from how the measured ones are defined. Changes within a host were good to 28%, and those over 0.1 eV had the right sign in 96% of pairs. Ten phonon energies were 37% too low, largely as they leave out the ions beyond the cell.", "light": "Missed. All 16 energies were too low, by 0.45 eV on average (17%; DD-r²SCAN's missed by 12% and HISS's by 11%) and by up to 1.3 in ZnO, though changes over 0.2 eV within a host all had the right sign. Ten widths in GaN were within 11% on average, but their order was unreliable.", "cross_sections": "Missed badly. 30 of 44 got a value. The 16 that release under three times their relaxation energy were off by a median factor of 10, and by up to 10⁵. The other 14 were off by a median factor of about 6,000, and by up to 10¹⁰ or more, nearly all too low, as were all 7 at attractive centres.", "barriers": "Missed. The cross-sections' own had a value for only 11, which missed by 0.02 eV on average, or as much as their size. Of the 16 classical barriers on the curves, 8 were under 0.1 eV, and the rest were 0.12 to 2.3 eV. So a high barrier or a small cross-section here doesn't show that the real capture is slow."}, "known_error": "A random sample, of 69 levels of 25 defects, was repeated in HSE06 in a cell about twice as large, at one k-point. In gaps over 2 eV the levels moved by 0.3% of the gap on average, the relaxation energies by 1.5% of their mean and the barriers by 5% of theirs. In narrower gaps those were 1.3%, 7% and 27%, the last mostly in a few cases. Cross-sections typically moved under twofold, but at worst by over 10⁵ (in Ge). By the later, fuller set of those repeats, about one in nine distances between the minima, and one in seven Huang–Rhys factors, moved by 10% or more. Searching 26 crossings in all coordinates changed their barriers by about 20% of their mean, and lowered 5 by over 0.1 eV. In a small cell, VASP's HSE06 repeated 172 sums of the two relaxation energies to 0.3% of their mean in the wider gaps, and to 0.5% in the narrower. In one more it ended in another electronic state, and was 55% higher. A barrier that rests on an extended curve is rough. Searching 61 defects again, with three times the random moves, found a lower state at 7 of their 183 stable charges (4%).", "definitions": "Q is the mass-weighted distance along the straight line from the higher charge's minimum (x = 0) to the lower's (x = 1). A charge's relaxation energy is its energy at the other's structure above its own minimum. Its phonon energy is from the cell's curvature along Q about that minimum, and its Huang–Rhys factor counts the phonons in its relaxation. A barrier on the curves is the least classical energy at which the two states meet, with the carrier at its band's edge. Tunnelling or a crossing off the line can make a real activation energy far lower, and a repulsive centre's field adds to it. Marcus's is (released − λ)²/4λ, for the mean relaxation energy λ, where the two are within twofold. A capture is inverted if it releases more than the final charge's relaxation energy. Light's energies are vertical ones, between the level and that band's edge. They're given where they lie in the gap and both charges keep the carrier on the defect, and don't show that it glows. A width is at half height, for a Gaussian. It takes one vibration along the line for all those in the cell, and so is narrower than they would give wherever soft and stiff ones both take part. A cross-section is for direct capture by many phonons alone, into one final structure, and is the coefficient over √(3kT/m), with the density-of-states mass. It leaves out capture through excited or hydrogen-like states, other vibrations, Auger capture and light, so a real one can be far larger. The carrier is taken to be in its band, though many oxides trap holes by themselves. A host's atom between the sites, with an empty site beside it, has sometimes just swung aside by about 1 Å, with its bonds whole. A small v is a vacancy.", "notes_with_values_in_HSE06_unless_they_name_another_method": ["Some of these results are doubtful; see the notes after them."], "band_gap_eV": {"HSE06": 3.14, "DD-r²SCAN": 3.5, "HISS": 3.68, "r²SCAN": 2.61}, "level_above_valence_band_eV": {"HSE06": 3.15, "DD-r²SCAN": 3.3, "HISS": 3.52, "r²SCAN": 2.73}, "distance_between_the_minima_u½Å": {"HSE06": 2.23, "DD-r²SCAN": 2.09, "HISS": 2.09, "r²SCAN": 2.12}, "longest_move_of_an_atom_Å": {"HSE06": 0.33, "DD-r²SCAN": 0.29, "HISS": 0.29, "r²SCAN": 0.31}, "part_of_each_relaxation_energy_from_ions_beyond_the_cell_eV": 0.09, "states": [{"charge": 0, "net_spin_μB": 1, "structure_in_HSE06": "One O lies 0.83 Å from a 4-fold site of C, with 1 C at 1.41 Å and 2 Si at 1.73 to 1.86 Å. One H lies between the sites, with 1 C at 1.09 Å. Those two atoms are 1.98 Å apart. Of the host's other atoms, these have drawn apart: Si–C from 1.88 to 2.60 Å and C–Si from 1.88 to 2.57 Å.", "relaxation_energy_eV": {"HSE06": 0.7, "DD-r²SCAN": 0.73, "HISS": 0.77, "r²SCAN": 0.66}, "phonon_energy_meV": {"HSE06": 33, "DD-r²SCAN": 37, "HISS": 35, "r²SCAN": 35}, "Huang_Rhys_factor": {"HSE06": 20.0, "DD-r²SCAN": 18.0, "HISS": 20.0, "r²SCAN": 17.0}}, {"charge": -1, "net_spin_μB": 0, "structure_in_HSE06": "One O lies 0.86 Å from a 4-fold site of C, with 1 C at 1.38 Å and 1 Si at 1.63 Å. One H lies between the sites, with 1 C at 1.09 Å. Those two atoms are 1.97 Å apart. Of the host's other atoms, these have drawn together: Si–Si from 3.08 to 2.49 Å, Si–Si from 3.08 to 2.49 Å and Si–Si from 3.08 to 2.52 Å. Of the host's other atoms, these have drawn apart: Si–C from 1.88 to 2.62 Å and C–Si from 1.88 to 2.79 Å.", "relaxation_is_a_rough_one_from_an_extended_curve_in": "HSE06 and r²SCAN", "relaxation_energy_eV": {"HSE06": 0.42, "DD-r²SCAN": 0.47, "HISS": 0.54, "r²SCAN": 0.35}, "phonon_energy_meV": {"HSE06": 39, "DD-r²SCAN": 40, "HISS": 43, "r²SCAN": 36}, "Huang_Rhys_factor": {"HSE06": 9.2, "DD-r²SCAN": 10.0, "HISS": 11.0, "r²SCAN": 8.1}}], "electron_capture": {"reaction": "H_i–O_i(0) + e⁻ → H_i–O_i(-1)", "centre": "neutral", "energy_released_eV": {"HSE06": -0.01, "DD-r²SCAN": 0.2, "HISS": 0.16, "r²SCAN": -0.12}, "barrier_on_the_curves_eV": {"DD-r²SCAN": 0.07}, "Marcus's_barrier_eV": {"HSE06": 0.14, "DD-r²SCAN": 0.07, "HISS": 0.09, "r²SCAN": 0.2}, "absorbed_light_that_frees_the_carrier_eV": {"HSE06": 0.69, "DD-r²SCAN": 0.93, "HISS": 0.93, "r²SCAN": 0.54}, "direct_multiphonon_cross_section_at_300_K_cm²": {"HSE06": 5.8e-17, "DD-r²SCAN": 3.9e-15, "HISS": 5.6e-16, "r²SCAN": 4.9e-18}, "its_range_among_the_hybrids_in_decades": 1.8, "in_HSE06": {"coupling_eV_per_u½Å": 0.078, "coupling_taken_at": "H_i–O_i(-1)", "Sommerfeld_factor_at_300_K": 1.0, "coefficient_at_300_K_cm³_per_s": 1.1e-09, "cross_section_cm²": {"150 K": 1.3e-18, "450 K": 2.5e-16}, "its_activation_energy_near_300_K_eV": 0.11}}, "hole_capture": {"reaction": "H_i–O_i(-1) + h⁺ → H_i–O_i(0)", "centre": "attractive", "energy_released_eV": {"HSE06": 3.15, "DD-r²SCAN": 3.3, "HISS": 3.52, "r²SCAN": 2.73}, "barrier_on_the_curves_eV": {"HSE06": "over 2.5", "DD-r²SCAN": "over 2.5", "HISS": "over 2.5", "r²SCAN": "over 2.5"}, "Marcus's_barrier_eV": {"HSE06": "over 2.5", "DD-r²SCAN": "over 2.5", "HISS": "over 2.5", "r²SCAN": 2.44}, "emitted_light_eV": {"HSE06": 2.45, "DD-r²SCAN": 2.57, "HISS": 2.75, "r²SCAN": 2.07}, "its_width_at_0_K_eV": {"HSE06": 0.43, "DD-r²SCAN": 0.43, "HISS": 0.45, "r²SCAN": 0.42}, "doubts_on_the_cross_section": "In HSE06 the capture releases over three times its relaxation energy, where one vibration gives far too little, and other routes usually take over. The coupling along the line is very weak, as it is where symmetry forbids it, so other vibrations, or a band just past the edge, may carry the capture. An attractive centre often captures much faster through its hydrogen-like states.", "direct_multiphonon_cross_section_at_300_K_cm²": {"HSE06": "under 1e-24", "DD-r²SCAN": "under 1e-24", "HISS": "under 1e-24", "r²SCAN": "under 1e-24"}, "in_HSE06": {"coupling_eV_per_u½Å": 0.0016, "coupling_taken_at": "H_i–O_i(-1)", "Sommerfeld_factor_at_300_K": 13.0}}, "agreement_between_methods": {"the_level_lies": {"outside the gap": "HSE06 and r²SCAN", "in the gap's upper half": "DD-r²SCAN and HISS"}, "the_lower_barrier_on_the_curves_is": {"the electron's": "HSE06, DD-r²SCAN, HISS and r²SCAN"}, "the_electron's_capture_is": {"not inverted": "HSE06, DD-r²SCAN, HISS and r²SCAN"}, "the_hole's_capture_is": {"inverted": "HSE06, DD-r²SCAN, HISS and r²SCAN"}, "range_of_λ_among_the_hybrids_as_percent_of_its_mean": 16}, "atoms_in_HSE06": {"orbital_that_takes_the_carrier": "By Löwdin's projections at x = 0.5 and one k-point, which can make like atoms differ, it has 27% on Si2 (mostly p), and 18% on the half of the atoms that is furthest from the defect.", "bonds_and_near_distances_that_change_most_Å_from_0_to_-1": ["Si2–O1 1.861 → 2.353", "Si2–Si6 2.830 → 2.522", "Si8–Si2 2.773 → 2.487", "Si2–Si7 2.758 → 2.492", "Si1–O1 1.726 → 1.626", "Si8–C4 1.900 → 1.950"], "columns": "atom | place at x = 0, in Å from the defect's middle | move to x = 1, in Å | moments at x = 0 and 1, in μB | Bader charges likewise", "nearest_atoms": ["H1 | 0.85 0.21 -0.46 | -0.11 0.10 0.16 | 0.00 0.00 | 0.02 0.02", "O1 | -0.85 -0.21 0.46 | -0.12 -0.13 -0.04 | 0.01 0.00 | -1.53 -1.48", "C1 | 0.21 -0.67 -0.34 | -0.03 0.05 0.06 | 0.01 0.00 | -0.96 -0.94", "Si1 | -2.01 -1.45 0.76 | -0.04 -0.06 0.00 | 0.03 0.00 | 2.94 2.98", "Si2 | -0.36 1.55 0.82 | 0.07 0.31 0.07 | 0.16 0.00 | 2.75 2.01", "C2 | 1.26 2.08 0.02 | 0.08 0.04 -0.04 | 0.02 0.00 | -2.86 -2.89", "Si3 | -0.21 -0.64 -2.11 | 0.03 0.02 0.04 | 0.00 0.00 | 2.89 2.88", "Si4 | 1.47 -1.59 0.62 | -0.02 0.03 0.00 | 0.01 0.00 | 2.88 2.88", "C3 | 2.92 -0.59 0.00 | -0.01 0.01 -0.01 | 0.00 0.00 | -2.86 -2.86", "Si5 | 1.27 2.09 -1.89 | 0.02 0.01 -0.01 | 0.01 0.00 | 2.84 2.85", "Si6 | 1.25 3.87 0.66 | -0.04 0.01 0.02 | 0.06 0.00 | 2.84 2.82", "Si7 | -1.80 3.90 0.65 | 0.05 -0.03 0.02 | 0.05 0.00 | 2.86 2.83", "Si8 | -0.26 3.02 3.17 | 0.00 0.00 -0.08 | 0.06 0.00 | 2.85 2.81", "C4 | -0.26 3.00 5.07 | 0.00 0.00 -0.03 | 0.01 0.00 | -2.86 -2.85"]}, "curves_in_HSE06": {"columns": "x | Q in u½Å | the cell's energy in eV above its own minimum, of H_i–O_i(0) | of H_i–O_i(-1). Brackets mark a point that the curve leaves out, as one charge's electrons are changing their state there or before it, and a dash one that wasn't obtained.", "points": ["-0.97 | -2.16 | 2.677 | –", "-0.81 | -1.81 | 1.463 | (1.791)", "-0.64 | -1.41 | 0.648 | (0.971)", "-0.51 | -1.15 | 0.342 | (0.656)", "0.00 | 0.00 | 0.000 | (0.291)", "0.25 | 0.56 | 0.034 | 0.225", "0.50 | 1.11 | 0.135 | 0.139", "0.75 | 1.67 | 0.318 | 0.046", "1.00 | 2.23 | 0.612 | 0.000", "1.47 | 3.27 | 1.585 | 0.271", "1.67 | 3.73 | 2.241 | 0.624", "1.96 | 4.36 | 3.427 | 1.425", "2.24 | 4.99 | 4.954 | 2.625"]}, "host_crystal": {"primitive_cell_Å": ["3.0779 0.0000 0.0000", "-1.5390 2.6655 0.0000", "0.0000 0.0000 10.0772"], "supercell_matrix": [[0, 4, 0], [2, -1, -1], [-5, -2, 0]], "nearest_image_Å": 12.3, "means_over_directions_in_r²SCAN": {"optical_permittivity": 6.64, "static_permittivity": 10.0, "mean_longitudinal_optical_phonon_meV": 121}, "masses_of_one_band_and_valley_in_HSE06": {"electron": {"density_of_states": 0.35, "harmonic_mean": 0.34}, "hole": {"density_of_states": 1.6, "harmonic_mean": 0.68}}}, "notes_on_the_results": {"notes_with_values_in_HSE06_unless_they_name_another_method": ["H_i–O_i(0) is never the lowest charge (a negative U), by at least 0.82 eV: +1 and -1 are equal at 2.42 eV from the valence band's edge.", "This H_i–O_i(-1) lies 1.55 eV above the lowest that was found at that charge, and so is metastable. The level between the two charges' lowest states is at 1.60 eV from the valence band's edge.", "In HSE06 and r²SCAN the level lies outside the gap, so one of the two charges would give up its carrier to a band."]}, "run_times": ["HSE06 relaxation and search for lower electronic states in our DFT code, 4 runs (162 atoms): 31 to 37 s each on one H100.", "HSE06 in our DFT code: both charges' relaxations, the points of both curves, and the searches for lower electronic states (162 atoms): 225 s on one H100.", "HSE06 relaxation of the perfect supercell, and band edges in the primitive cell, in our DFT code (160 atoms): 17 s on one H200.", "HSE06 electron–phonon couplings with the band edges in our DFT code (162 atoms): 162 s on one H100.", "DD-r²SCAN in our DFT code: both charges' relaxations, the points of both curves, and the searches for lower electronic states (162 atoms): 359 s on one H100.", "DD-r²SCAN relaxation of the perfect supercell, and band edges in the primitive cell, in our DFT code (160 atoms): 22 s on one H200.", "HISS in our DFT code: both charges' relaxations, the points of both curves, and the searches for lower electronic states (162 atoms): 288 s on one H100.", "HISS relaxation of the perfect supercell, and band edges in the primitive cell, in our DFT code (160 atoms): 24 s on one H200.", "r²SCAN in our DFT code: both charges' relaxations, the points of both curves, and the searches for lower electronic states (162 atoms): 1,420 s on 32 vCPUs (AMD EPYC 9755).", "r²SCAN relaxation of the perfect supercell, and band edges in the primitive cell, in our DFT code (160 atoms): 27 s on 32 vCPUs (AMD EPYC)."]}